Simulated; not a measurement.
{"formula": "Rb2CaI2Br2", "space_group": "I4/mmm", "property": "electric field gradients and quadrupole couplings", "method": {"name": "r²SCAN+rVV10", "program": "dft", "known_error": "In our tests on 74 crystals, 83 quadrupole couplings of various elements lay typically 10% from the measured ones, and within 25% four times in five, though small ones can be far off."}, "notes": ["The gradients are for atoms at rest. Vzz is the tensor's principal value of largest size. A coupling is the size of eQVzz/h, for the isotope's tabulated quadrupole moment Q (Stone, IAEA, INDC(NDS)-0833, 2021).", "Spin–orbit coupling is left out, which can move the gradients at and beside I. In our tests it moved some heavy elements' by next to nothing, and Bi's in Bi₂Se₃ by over half.", "The remaining notes are on the crystal's structure and ground state.", "The gap of a halide in r²SCAN+rVV10 is typically 25 to 35% too narrow, by our tests.", "With spin–orbit coupling a gap in r²SCAN+rVV10 is usually too narrow, so it needn't be nearer the real one than the gap without."], "values": {"sites": {"Rb": {"Vzz_1e21_V_per_m2": -0.64, "asymmetry": 0.0, "isotope": "87Rb", "quadrupole_coupling_size_MHz": 2.07, "highest_NQR_line_MHz": 1.04}, "Ca": {"Vzz_1e21_V_per_m2": 0.6, "asymmetry": 0.0, "isotope": "43Ca", "quadrupole_coupling_size_MHz": 0.589, "highest_NQR_line_MHz": 0.126}, "I": {"Vzz_1e21_V_per_m2": 5.63, "asymmetry": 0.0, "isotope": "127I", "quadrupole_coupling_size_MHz": 93.7, "highest_NQR_line_MHz": 28.1}, "Br": {"Vzz_1e21_V_per_m2": 6.08, "asymmetry": 0.54, "Vzz_axis": "at right angles to c (towards a neighbouring Ca)", "isotope": "79Br", "quadrupole_coupling_size_MHz": 45.4, "highest_NQR_line_MHz": 23.8}}}, "structure": {"cell": {"a": 5.582, "c": 18.363}, "sites": [["Rb", "4e", 0, 0, 0.3655], ["Ca", "2a", 0, 0, 0], ["I", "4e", 0, 0, 0.1689], ["Br", "4c", 0, 0.5, 0]], "relaxed_in": "r²SCAN+rVV10", "starting_structure": "a calculated one from the Alexandria database"}, "ground_state": {"method": "r²SCAN+rVV10", "program": "dft", "energy_above_hull_meV_per_atom": 7, "magnetic_order": "none"}, "notes_on_the_results": {"notes": ["By Löwdin's projections, Br's p orbital along the axis of Vzz holds 1.80 electrons, and the two across it 1.89 each on average. These counts move charge from anions to cations, so they compare only between sites with like neighbours, and to about 0.03 electron. In our tests an imbalance of under 0.2 electron followed the gradient poorly."]}, "run_times": {"this_property": ["r²SCAN+rVV10 single point with electric field gradients (7 atoms, 147 k-points): 29 s on 4 vCPUs (Intel Xeon).", "r²SCAN+rVV10 single point (7 atoms, 147 k-points): 18 s on 4 vCPUs (Intel Xeon).", "Together these used 3.1 vCPU-minutes."]}}